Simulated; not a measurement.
{"formula": "C15H17FN2O5", "space_group": "P2_1", "property": "band gap", "method": {"name": "HSE06, without phonons or spin–orbit coupling, but for the values that name the coupling", "program": "dft", "known_error": ""}, "values": {"band_gap_eV": 3.69, "gap_type": "direct", "valence_top_at": "Γ", "conduction_bottom_at": "Γ", "least_direct_gap_eV": 3.69, "band_gap_with_spin_orbit_eV": 3.69}, "structure": {"cell": {"a": 6.111, "b": 8.772, "c": 13.764, "beta": 100.07}, "sites": [["C", "2a", 0.0128, 0, 0.3568], ["C", "2a", 0.0311, 0.5116, 0.1269], ["C", "2a", 0.041, 0.5289, 0.3275], ["C", "2a", 0.0594, 0.5518, 0.4363], ["C", "2a", 0.0865, 0.1315, 0.7361], ["C", "2a", 0.0911, 0.1244, 0.8372], ["C", "2a", 0.1379, 0.5753, 0.7285], ["C", "2a", 0.1553, 0.4056, 0.1874], ["C", "2a", 0.1597, 0.415, 0.2885], ["C", "2a", 0.2753, 0.6298, 0.4912], ["C", "2a", 0.3336, 0.6381, 0.6837], ["C", "2a", 0.3291, 0.544, 0.5891], ["C", "2a", 0.383, 0.8843, 0.1441], ["C", "2a", 0.4611, 0.6225, 0.9223], ["C", "2a", 0.4618, 0.5187, 0.8339], ["H", "2a", 0.0781, 0.1237, 0.5498], ["H", "2a", 0.0525, 0.6612, 0.7654], ["H", "2a", 0.1203, 0.9129, 0.3336], ["H", "2a", 0.1163, 0.0881, 0.399], ["H", "2a", 0.1807, 0.2189, 0.7062], ["H", "2a", 0.1843, 0.2068, 0.8863], ["H", "2a", 0.2481, 0.3179, 0.1571], ["H", "2a", 0.2575, 0.3334, 0.3367], ["H", "2a", 0.2519, 0.752, 0.4973], ["H", "2a", 0.2118, 0.9244, 0.1271], ["H", "2a", 0.3223, 0.7607, 0.669], ["H", "2a", 0.3508, 0.7198, 0.9022], ["H", "2a", 0.4046, 0.5597, 0.9817], ["H", "2a", 0.402, 0.8086, 0.2077], ["H", "2a", 0.3711, 0.1644, 0.0509], ["H", "2a", 0.4857, 0.4836, 0.5922], ["H", "2a", 0.4188, 0.8215, 0.0803], ["O", "2a", 0.0581, 0.4075, 0.4859], ["O", "2a", 0.2443, 0.4647, 0.7965], ["O", "2a", 0.4354, -0.0058, 0.562], ["O", "2a", 0.4702, 0.7131, 0.3715], ["O", "2a", 0.526, 0.6062, 0.7544], ["N", "2a", 0.148, 0.4312, 0.5876], ["N", "2a", 0.4545, 0.6118, 0.4306], ["F", "2a", 0.0299, 0.5045, 0.0287]], "relaxed_in": "r²SCAN+rVV10", "starting_structure": "a measured one from the Crystallography Open Database"}, "ground_state": {"method": "r²SCAN+rVV10", "program": "dft", "energy_above_hull_meV_per_atom": 368, "band_gap_eV": 2.36, "magnetic_order": "none"}, "notes_on_the_results": {"notes": ["Spin–orbit coupling doesn't change the gap in r²SCAN on this structure, and so is taken not to change HSE06's.", "The remaining notes are on the crystal's structure and ground state.", "Its volume ends 7% smaller than in the measured structure from which it began. The calculation leaves out thermal and zero-point expansion."]}, "run_times": {"this_property": ["HSE06 single point with band energies (80 atoms, 16 k-points, bands at 4 k-points): 61 s on 32 vCPUs (Intel Xeon).", "r²SCAN single point, 2 runs (80 atoms): 20 s (16 k-points) and 40 s (60 k-points) on 16 vCPUs (Intel Xeon).", "r²SCAN single point with band energies, 2 runs (80 atoms, 16 k-points): 34 s (bands at 13 k-points) and 67 s (bands at 62 k-points) on 16 vCPUs (Intel Xeon).", "r²SCAN+SOC single point with band energies (80 atoms, 16 k-points, with a search for the band edges over many further k-points): 5.0 min on 16 vCPUs (Intel Xeon).", "Together these used 2.6 vCPU-hours.", "Of these, the runs added for a study of the band edges with spin–orbit coupling (methods run: r²SCAN, r²SCAN+SOC) used 2.0 vCPU-hours.", "A calculation may also rest on runs that weren't added for it."]}}